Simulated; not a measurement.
{"formula": "CuNiAuO4", "space_group": "Imma", "property": "electric field gradients and quadrupole couplings", "method": {"name": "r²SCAN+U (U = 3 eV on Cu and 2.4 eV on Ni)", "program": "our DFT code", "known_error": "These runs use our DFT code's usual PAW data, as the ground state did."}, "notes": ["The gradients are for atoms at rest. Vzz is the tensor's principal value of largest size. A coupling is the size of eQVzz/h, for the isotope's tabulated quadrupole moment Q (Stone, IAEA, INDC(NDS)-0833, 2021). A site's number counts its element's sites in the structure's order.", "Spin–orbit coupling is left out, which can move the gradients at and beside Au. In our tests it moved some heavy elements' by next to nothing, and Bi's in Bi₂Se₃ by over half.", "The gradients are those of the magnetic state, whose order, uneven filling of the orbitals or slight distortion can give a site a gradient or an asymmetry that the structure's symmetry forbids. Where it makes a site's atoms differ, the largest is given. An NQR line leaves out the hyperfine field of that order, which would split it.", "The remaining notes are on the crystal's structure and ground state.", "r²SCAN+U can choose the wrong magnetic order, or give one to a crystal that really has none."], "caution": "Some of these results are doubtful; see the notes after them.", "values": {"sites": {"Cu": {"Vzz_1e21_V_per_m2": 2.96, "asymmetry": 0.0, "isotope": "63Cu", "quadrupole_coupling_size_MHz": 15.7, "highest_NQR_line_MHz": 7.87}, "Ni": {"Vzz_1e21_V_per_m2": 5.75, "asymmetry": 0.11, "isotope": "61Ni", "quadrupole_coupling_size_MHz": 22.5, "highest_NQR_line_MHz": 11.3}, "Au": {"Vzz_1e21_V_per_m2": -11.9, "asymmetry": 0.49, "Vzz_axis": "along c (towards a neighbouring O)", "isotope": "197Au", "quadrupole_coupling_size_MHz": 157, "highest_NQR_line_MHz": 81.6}, "O1": {"Vzz_1e21_V_per_m2": 12.2, "asymmetry": 0.33, "isotope": "17O", "quadrupole_coupling_size_MHz": 7.58, "highest_NQR_line_MHz": 2.23}, "O2": {"Vzz_1e21_V_per_m2": -12.9, "asymmetry": 0.35, "isotope": "17O", "quadrupole_coupling_size_MHz": 8.01, "highest_NQR_line_MHz": 2.35}}}, "structure": {"cell": {"a": 5.879, "b": 6.249, "c": 8.559}, "sites": [["Cu", "4e", 0, 0.25, 0.6459], ["Ni", "4c", 0.25, 0.25, 0.25], ["Au", "4a", 0, 0, 0], ["O", "8h", 0, 0.0269, 0.2354], ["O", "8i", 0.2316, 0.25, 0.0018]], "relaxed_in": "r²SCAN+U (U = 3 eV on Cu and 2.4 eV on Ni)", "starting_structure": "a calculated one from the Alexandria database"}, "ground_state": {"method": "r²SCAN+U", "program": "our DFT code", "energy_above_hull_meV_per_atom": 151, "magnetic_order": "ferromagnetic", "kind_of_order_is_decided_in_this_method": false}, "notes_on_the_results": {"notes": ["By Löwdin's projections in our DFT code, Au's d orbitals hold 8.72 electrons, and dxy + dx²−y² − (dxz + dyz)/2 − dz² is +0.05, with z along the axis of Vzz. These counts move charge from anions to cations, so they compare only between sites with like neighbours, and to about 0.03 electron. A positive imbalance makes Vzz more positive, but uneven p orbitals, which aren't counted, often outweigh it.", "The gradient at Au is less sure than the known error says. Those of linear gold(I) were 11 to 38% too small, and those of square-planar gold(III) up to 1.9 mm/s off, most of all where the measured one is near zero.", "The gradient at Ni is less sure than the known error says. In our repeats of gradients over 0.3 × 10²¹ V/m² that passed our other checks, our DFT code's and VASP's sizes differed by over a quarter at 17 of 48 sites of Ni, against 4% of the sites of most other elements.", "At Cu, Ni, O1 and O2, a coarser mesh of k-points may change the gradient by up to a quarter, or by 0.04 × 10²¹ V/m² where it is small.", "The remaining notes are on the crystal's structure and ground state.", "The magnetic order is undecided, since the lowest states are too close to rank with confidence.", "The electrons with a U may settle in several states, and this is the lowest that a search found in this cell.", "The crystal comes out as a metal with its U, which suits insulators: a U favours moments, and an order of charges or orbitals that would open a gap can be missed."]}, "run_times": {"this_property": ["Our DFT code, r²SCAN+U single point with electric field gradients (14 atoms, 1,296 k-points, spin-polarised): 64 s on 16 vCPUs (Intel Xeon).", "Our DFT code, r²SCAN+U single point with electric field gradients on a coarser k-mesh as a check (14 atoms, 576 k-points, spin-polarised): 3.5 min on 4 vCPUs (Intel Xeon).", "Our DFT code, r²SCAN+U single point (14 atoms, 576 k-points, spin-polarised): 52 s on 16 vCPUs (AMD EPYC).", "Together these used 45 vCPU-minutes."]}}